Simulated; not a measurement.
{"formula": "BaSr2Pt", "space_group": "Cmcm", "property": "plasma frequency and Fermi velocity", "method": {"name": "r²SCAN+rVV10", "program": "The DFT code and BoltzTraP2 26.3.1", "known_error": "In our tests on 28 metals, its plasma frequencies missed the measured ones by 13% in the median and were mostly too high, most of all in the magnets Fe and FeSn, at 1.7 and 2.6 times the measured."}, "notes": ["BoltzTraP2 interpolated the bands from 810 irreducible k-points. The sums over the Fermi surface are at 300 K, without spin–orbit coupling. The plasma frequency is Drude's, unscreened. All electrons are taken to have one mean free path λ, which isn't calculated. Correlations that make electrons heavier are left out."], "caution": "The crystal's structure or ground state is in some doubt; see the notes after the results.", "structure": {"cell": {"a": 4.315, "b": 14.434, "c": 10.138}, "sites": [["Ba", "4c", 0, 0.0844, 0.25], ["Sr", "8f", 0, 0.3452, 0.0721], ["Pt", "4c", 0, 0.7404, 0.25]], "relaxed_in": "r²SCAN+rVV10", "starting_structure": "a calculated one from the Alexandria database"}, "values": {"plasma_frequency_eV": 1.93, "rms_fermi_velocity_1e5_m_per_s": 3.25, "resistivity_times_mean_free_path_1e-16_ohm_m2": 46.4, "lowest_plasma_frequency_eV": 1.83, "highest_plasma_frequency_eV": 2.03, "resistivity_times_mean_free_path_along_best_axis_1e-16_ohm_m2": 41.9, "resistivity_times_mean_free_path_along_worst_axis_1e-16_ohm_m2": 51.1}, "ground_state": {"method": "r²SCAN+rVV10", "program": "dft", "energy_above_hull_meV_per_atom": 35, "magnetic_order": "none"}, "notes_on_the_results": {"notes": ["The plasma frequency is 2.03 eV along b, 1.93 along a and 1.83 along c, with a root mean square of 1.93. On their own k-mesh, these sums have 0.53 states per eV and atom at the Fermi level.", "The resistivity times λ is 41.9 × 10⁻¹⁶ Ω m² along b, 47.0 along a and 51.1 along c, with a harmonic mean of 46.4.", "The remaining notes are on the crystal's structure and ground state.", "Another structure of this formula, one from Alexandria in space group Cc, lies 14 meV per atom below the crystal."]}, "run_times": {"this_property": ["r²SCAN+rVV10 single point with band energies, 7 runs (8 atoms, 144 k-points): from 8 s (bands at 66 k-points) to 33 s (bands at 810 k-points) on 16 vCPUs, summing to 2.1 min.", "BoltzTraP2, band interpolation and Boltzmann transport, 4 runs (8 atoms, 6 bands): from 3 s (308 irreducible k-points) to 7 s (810 irreducible k-points) on 4 vCPUs (AMD EPYC), summing to 18 s.", "Together these used 36 vCPU-minutes."]}}